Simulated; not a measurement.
{"formula": "Sc4Mg3Rh", "space_group": "P4/mmm", "property": "magnetic ground state among collinear orders", "method": {"name": "r²SCAN", "program": "dft", "known_error": "On metals with no moment on V to Ni or in an f shell in our tests, it told rightly whether a magnet has a net moment or is an antiferromagnet in 4 of 7, gave moments to 7 of 18 that have no magnetic order, and made weak magnets' moments several times too large. Its competing phases and elements may have used any of our builds. Put on one zero, their energies agreed within 0.13 meV per atom in nine of ten, but about one magnetic run in fifty ended in another state."}, "notes": ["The moments are spins alone, and a site's is that within a sphere whose radius is about 0.4 of its atom's shortest bond.", "A label such as Sc1 counts that element's sites, in the structure's order."], "caution": "Some of these results are doubtful; see the notes after them.", "structure": {"cell": {"a": 3.328, "c": 15.595}, "sites": [["Sc", "2g", 0, 0, 0.1339], ["Sc", "2g", 0, 0, 0.4025], ["Mg", "1c", 0.5, 0.5, 0], ["Mg", "2h", 0.5, 0.5, 0.265], ["Rh", "1d", 0.5, 0.5, 0.5]], "relaxed_in": "r²SCAN", "starting_structure": "a calculated one from the Alexandria database"}, "values": {"magnetic_order": "antiferromagnetic", "kind_of_order_is_decided_in_this_method": false, "net_moment_μB_per_formula_unit": 0.0, "site_moments_μB": {"Sc1": [0.3, -0.3]}, "list_of_orders": [{"order": "parallel spins", "energy_meV_per_magnetic_atom": 0}, {"order": "the ground state's order (spins opposed in all of the Sc1–Sc1 pairs at 4.24 Å and all at 11.55 Å)", "energy_meV_per_magnetic_atom": 0.8}, {"order": "spins opposed in all of the Sc1–Sc1 pairs at 4.24 Å and none at 11.55 Å", "energy_meV_per_magnetic_atom": 0.9}, {"order": "spins opposed in none of the Sc1–Sc1 pairs at 4.24 Å and all at 11.55 Å", "energy_meV_per_magnetic_atom": 2.0}]}, "ground_state": {"method": "r²SCAN", "program": "dft", "energy_above_hull_meV_per_atom": 16}, "notes_on_the_results": {"notes": ["By their coarse meshes of k-points, the list's energies can be several meV off.", "The magnetic order is undecided, since the lowest states are too close to rank with confidence. One of them has a net moment of 0.8 μB per formula unit, and the values are for another. Spins are parallel out to 3.33 Å, and opposed in all of the Sc1–Sc1 pairs at 4.18 Å and in none at 4.71 Å. The spins form alternating (001) layers, 4.2 to 11.4 Å apart. DFT often gives a metal weak moments that the real one lacks, so this one's may not be real.", "This is the lowest state found from 13 collinear starts. The list's distances and energies, per magnetic atom, are from rougher runs with fewer k-points, on the structure relaxed from parallel spins. With the two compared states relaxed and with the full k-points, this state lies 0.3 meV per magnetic atom below parallel spins. The list leaves out the state without moments, which lies at +8.6. The atoms that count as magnetic here are half of the Sc."]}}